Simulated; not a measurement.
{"fragment": "CH3CHI", "formula": "C2H4I", "covered_by": "CO*, 10 in the cell, or 9.8 a nm²", "face": "Ru(0001)", "about": "Part of a network of reactions for the thermal atomic layer deposition of Ru on itself. The slab was cut from the crystal at rev-vdW-DF2's lattice (a = 2.711, c = 4.276 Å), and is 6.4 Å thick, with its lowest 50% of atoms held. In rev-vdW-DF2's tests of this slab with Cl, CO and an adatom, a finer k-mesh than the energies' moved an energy of adsorption by up to 0.01 eV (0.5%), a wider cell (where the site was the same) by 0.01 eV (0.6%), and more held layers by 0.07 eV (3.3%), where the percentages are of those energies' mean size.", "method": "Plane-wave PAW DFT in our DFT code. rev-vdW-DF2 made the structures and vibrations, from starts that learned potentials proposed, and r²SCAN+rVV10, optB88-vdW and RPBE are single points on those structures. optB88-vdW is close kin to rev-vdW-DF2, so their agreement shows little. RPBE has no dispersion, so it binds large fragments too weakly, to the slab and to each other. A star marks what is adsorbed. Energies are electronic, with no zero-point energy unless they say so. PET-MAD ran with D3 dispersion. The slab is Ru64, with its lowest 32 atoms held, in a cell of 1.02 nm² by 25 Å, with a dipole correction. Its k-mesh is 2×2 shifted for structures and 3×3 shifted for energies, which are extrapolated from a Gaussian smearing of 0.2 eV. Each energy had a search for lower electronic states. rev-vdW-DF2's also tested for a magnet, and the other methods have spin only where it found one. In a bond or a structure the slab's atoms are marked (s) and the layer's (l), and z is from the slab's highest atom under the layer alone. Atoms count as bonded within 1.22 times the sum of their covalent radii plus 0.1 Å, and hollows of different stacking aren't told apart. Wavenumbers are with the slab held still, so by the reduced mass the stretch of a bond to one of its atoms is too low, by up to about half where that atom is much the lighter. The layer is held still too, so the stretch of a heavy atom's bond to one of its light atoms can be several times too low. The layer's copies are spectators, and whatever the equation names is added to them. Every structure has that same count, which stay whole on the slab but are arranged anew, and its energy is taken against the layer alone, as its own search arranged it, which needn't be the lowest way. What is added can squeeze the spectators into the rest of a small cell, which can cost more than on a wide face at this coverage. Only a metal atom that is added, bare or in a complex, may bond to spectators, and not if one of its ligands is their like. Any other bond to one counts as another species, and so as another step. Whether such a layer would form, or last at a process's temperature, isn't tested here.", "the_layer_alone_in_rev-vdW-DF2": {"copies_by_their_bonds": {"C to 3 Ru": 7, "C to 1 Ru": 3}}, "known_errors": ["Against 9 binding energies of H, O and small molecules on Ru, Rh and Ir, derived from measurements, the mean absolute error was 0.33 eV (29% of the mean size) in rev-vdW-DF2, 0.49 (43%) in r²SCAN+rVV10, 0.33 (29%) in optB88-vdW and 0.29 (25%) in RPBE. In rev-vdW-DF2, all of them were too strong. RPBE's error is mostly that of NH₃ and two alkanes, which it binds too weakly or not at all. In rev-vdW-DF2, 7 differences between them of over 0.2 eV (0.61 on average) were 25% off, and 100% had the right sign. So rev-vdW-DF2 missed our pass mark (0.2 eV and 25%, with differences under 50% off and 85% right in sign). Trends between faces are barely tested. No measured case had a halogen, a precursor or a large ligand, or was on Mo or a compound.", "That check is of clean faces. Among spectators only two values were checked, water's binding among O on Ru and CO's barrier to burning among O on Rh (with 0.44 of a layer, against the measured 0.5), and the mean absolute error was 0.18 eV (20% of the mean size) in rev-vdW-DF2, 0.33 (37%) in r²SCAN+rVV10, 0.18 (21%) in optB88-vdW and 0.27 (30%) in RPBE. These are too few for a pass.", "A lower arrangement may exist. A fragment that is no step's reactant has seldom had such a start.", "Of 161 random states and tops on covered faces, a search twice as long from another seed found one lower by over 0.1 eV for 29 (18%), by 1.12 eV at most, and only a higher one for 25. It found one for 1 of the 2 that had none.", "In 14 random cases with no spin in the narrower cells, VASP's r²SCAN+rVV10 gave the saddles' heights over their two ends within 0.008 eV of this program's on average (1.0% of their mean size), and 0.04 eV at worst."], "search": "The learned potential PET-MAD relaxed 72 starts, and then 32 changes to the lowest. Some were set aside, as it broke up (22 starts); it bonded to a spectator (14 starts). Another learned potential relaxed the lowest again. DFT relaxed 5 of the proposed structures.", "reaction": "2 CH4(g) + HI(g) → CH3CHI* + 2.5 H2(g)", "its_energy_eV": {"covered": {"rev-vdW-DF2": 1.13, "r²SCAN+rVV10": 1.14, "optB88-vdW": 1.15, "RPBE": 3.45, "range": "2.32 eV, 135% of their mean size (0.02 eV without RPBE)", "signs": "agree"}}, "in_rev-vdW-DF2": {"bonded": "C to 2 Ru; H to 1 Ru; I to 1 Ru", "bonds_to_the_slab_Å": {"C5–Ru(s)": [2.14, 2.47], "H6–Ru(s)": [1.9], "I7–Ru(s)": [2.71]}, "own_bonds_Å": {"C1–H2": 1.1, "C1–H3": 1.1, "C1–H4": 1.09, "C1–C5": 1.52, "C5–H6": 1.16, "C5–I7": 2.24}, "bader_charge_e": 0.12, "bader_charges_e": {"C1": 0.02, "H2": 0.04, "H3": 0.07, "H4": 0.06, "C5": -0.32, "H6": -0.01, "I7": 0.27}, "work_function_eV": {"the_layer_alone": 6.91, "with_it": 6.25}, "wavenumbers_cm-1": "89 97 113 185 232 303 310 384 405 811 960 981 1019 1353 1388 1426 1428 2362 2943 3030 3073", "to_the_nearest_spectators_Å": ["H4–O(l) 2.12", "H6–C(l) 2.66", "C1–O(l) 3.04"], "structure_Å": "C1 0.00 0.00 3.19; H2 0.58 0.56 3.94; H3 -0.27 -0.97 3.62; H4 -0.91 0.57 3.00; C5 0.82 -0.18 1.92; H6 1.25 0.89 1.78; I7 2.72 -1.16 2.58; Ru(s) 1.52 1.07 -0.09; Ru(s) 0.22 -1.17 0.13; Ru(s) 2.92 -1.25 -0.11; O(l) -2.52 1.89 2.58; C(l) 0.24 3.35 1.83; O(l) -2.72 -1.34 2.96"}, "notes": ["So that value says nothing of the layer's effect, and isn't given."], "doubts": ["Some of these results are doubtful; see the notes after them."], "notes_on_the_results": {"doubts": ["In rev-vdW-DF2 1 of 5 starts of CH3CHI* didn't stay as they were. The lowest of those became CH3CH* + I*, 0.85 eV below the given state, which may be short-lived."]}, "run_times": ["a search for a fragment's layers with the learned potential PET-MAD (104 atoms): 2,716 s on 16 vCPUs (AMD EPYC).", "anneals by molecular dynamics, and relaxations with a learned potential, and not DFT (84 atoms): 67 s on one shared H100.", "relaxations with a learned potential, and not DFT, 2 runs (84 to 91 atoms): 2 to 4 s each on one shared H100.", "rev-vdW-DF2 relaxation of a slab in our DFT code, 10 runs (84 to 91 atoms): 60 to 325 s each on 16 vCPUs (AMD EPYC, Intel Xeon).", "rev-vdW-DF2 single point on a slab in our DFT code, with a search for lower electronic states, 4 runs (84 to 91 atoms): 28 to 354 s each on 16 vCPUs (AMD EPYC).", "a search for a fragment's poses with the learned potential PET-MAD (71 atoms): 706 s on 16 vCPUs (AMD EPYC).", "a search for a fragment's poses among spectators with the learned potential PET-MAD (91 atoms): 549 s on 16 vCPUs (Intel Xeon).", "r²SCAN+rVV10 single point on a slab in our DFT code, with a search for lower electronic states, 2 runs (84 to 91 atoms): 264 to 458 s each on 16 vCPUs (Intel Xeon).", "optB88-vdW single point on a slab in our DFT code, with a search for lower electronic states, 2 runs (84 to 91 atoms): 98 to 328 s each on 16 vCPUs (Intel Xeon).", "RPBE single point on a slab in our DFT code, with a search for lower electronic states, 2 runs (84 to 91 atoms): 48 to 93 s each on 16 vCPUs (AMD EPYC).", "rev-vdW-DF2 force constants of an adsorbate by finite differences in our DFT code, 2 runs (91 atoms): 425 to 577 s each on 16 vCPUs (Intel Xeon)."]}